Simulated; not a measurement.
{"formula": "Na3LiFeH6", "space_group": "R-3m", "property": "band gap", "method": {"name": "HSE06, without phonons or spin–orbit coupling, but for the values that name the coupling", "program": "dft", "known_error": "In our tests on eight compounds of Cr, Fe, Co or Ni without moments, HSE06's gap was always wider than the measured one, by 0.5 to 2.3 eV, about as much as it lay above plain r²SCAN's."}, "notes": ["If this gap lies between the filled and the empty d levels of Fe, HSE06 may overstate it, since in pyrite it sets such levels over 1 eV farther apart than GW does (Zhang and Jiang, 2021, Front. Chem. 9, 747972).", "Coordinates of k are in the reciprocal axes of the conventional cell.", "The remaining notes are on the crystal's structure and ground state.", "r²SCAN puts the magnetic metals Cr, Fe and Co too low in energy beside many of their compounds, so this crystal's energy above the hull may be too high."], "structure": {"cell": {"a": 9.465, "c": 4.912}, "sites": [["Na", "9d", 0.5, 0, 0.5], ["Li", "3b", 0, 0, 0.5], ["Fe", "3a", 0, 0, 0], ["H", "18h", 0.0799, 0.9201, 0.1978]], "relaxed_in": "r²SCAN", "starting_structure": "a calculated one, made by putting other elements into a structure from the Materials Project or the Crystallography Open Database and relaxing it with the learned potential PET-OMat"}, "values": {"band_gap_eV": 3.54, "gap_type": "indirect", "valence_top_at": "zone-boundary point k = (0.5, 0.5, 0)", "conduction_bottom_at": "Γ", "least_direct_gap_eV": 3.65, "least_direct_gap_at": "zone-boundary point k = (0, 1, 0.5)", "band_gap_with_spin_orbit_eV": 3.53}, "ground_state": {"method": "r²SCAN", "program": "dft", "energy_above_hull_meV_per_atom": 19, "band_gap_eV": 1.79, "magnetic_order": "none"}, "notes_on_the_results": {"notes": ["The gap with spin–orbit coupling is HSE06's, less the 0.01 eV that the coupling takes from the gap in r²SCAN on this structure."]}, "run_times": {"this_property": ["HSE06 single point with band energies (11 atoms, 80 k-points, bands at 2 k-points): 11 s on 16 vCPUs (Intel Xeon).", "r²SCAN+SOC single point with band energies (11 atoms, 80 k-points, with a search for the band edges over many further k-points): 9 s on 16 vCPUs (Intel Xeon).", "Together these used 5.3 vCPU-minutes.", "Of these, the runs added for a study of the band edges with spin–orbit coupling (methods run: r²SCAN+SOC) used 2.4 vCPU-minutes.", "A calculation may also rest on runs that weren't added for it."]}}